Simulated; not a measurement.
{"formula": "Y2(CN2)3", "space_group": "R-3c", "property": "point defect", "of": {"defect": "interstitial Y"}, "method": {"name": "HSE06 supercell at one k-point, with the atoms held where r²SCAN left them after a search in PBEsol, and corrected for its size", "program": "VASP 6.6.1, with our DFT code for the band gap and the permittivities, and pydefect 0.10.1 for the correction"}, "notes": ["Charges from +3 to −3 were calculated, in a supercell of 66 atoms whose images lie 10.6 Å apart. There, at one mean-value k-point, away from Γ, VASP relaxed 16 defect structures with PBEsol, and then, with r²SCAN, the best at each charge that the defect held. A relaxation stops, often at its first step in the second functional, once it is predicted to gain under 4 meV more in the first or 8 meV in the second, and that gain is counted. One that runs out of steps may have up to 50 meV left. The size correction (after Kumagai and Oba) uses a static permittivity of 6.0 to 12.7 by axis.", "Only its likeliest places were calculated, so a lower one may have been missed. Only the nearest neighbours are listed, so longer bonds may be left out.", "The remaining notes are on the crystal's structure and ground state.", "The gap in r²SCAN is typically 20 to 30% too narrow, by our tests."], "caution": "Some of these results are doubtful; see the notes after them.", "values": {"host_band_gap_eV": 5.22, "stable_charges": [3, 1, -1, -3], "transition_levels": [{"charges": "+3/+1", "above_valence_band_eV": 2.99, "below_conduction_band_eV": 2.24}, {"charges": "+1/-1", "above_valence_band_eV": 4.04, "below_conduction_band_eV": 1.19}, {"charges": "-1/-3", "above_valence_band_eV": 4.59, "below_conduction_band_eV": 0.64}]}, "structure": {"cell": {"a": 6.451, "c": 29.738}, "sites": [["Y", "12c", 0, 0, 0.1635], ["C", "18e", 0.2926, 0, 0.25], ["N", "36f", 0.0065, 0.4143, 0.9553]], "relaxed_in": "r²SCAN", "starting_structure": "a calculated one from the Materials Project"}, "ground_state": {"method": "r²SCAN", "program": "our DFT code", "energy_above_hull_meV_per_atom": 7, "magnetic_order": "none"}, "notes_on_the_results": {"notes": ["VASP then ran HSE06 on seven of the defect's structures and on the perfect cell, with the atoms held. Those are the states that were stable in r²SCAN or might become so, and the hybrid hasn't tested any other charge. The valence-band top is the perfect cell's highest level, moved by r²SCAN's step from its k-point to the true top, and the gap of 5.2 eV is HSE06's by our DFT code.", "As the Fermi level rises through the gap, the defect's charge goes from +3 to +1, then −1, then −3. (+3/+1) lies 2.99 eV above the valence-band top and 2.24 eV below the conduction-band bottom. It takes more than one electron at once (negative U), and there the charge +2 lies 0.35 eV higher. (+1/−1) lies 4.04 eV above the valence-band top and 1.19 eV below the conduction-band bottom. It takes more than one electron at once (negative U), and there the charge 0 lies 0.31 eV higher. (−1/−3) lies 4.59 eV above the valence-band top and 0.64 eV below the conduction-band bottom. It takes more than one electron at once (negative U), and there the charge −2 lies 0.30 eV higher.", "Counting from the valence-band top, the study from r²SCAN's energies, in the same gap, has (+3/+1) at 2.89 eV; (+1/−1) at 3.96 eV; (−1/−3) at 4.55 eV.", "At a charge of +3, it has 6 N at 2.42 Å. At a charge of +1, it has 6 N at 2.30 to 2.73 Å and 1 C at 2.49 Å, and one C atom has moved 0.8 Å towards it. At a charge of −1, it has 5 N at 2.39 to 2.89 Å and 2 C at 2.41 Å. At a charge of −3, it has 3 C at 2.39 Å, 3 N at 2.41 to 2.44 Å and 1 Y at 3.21 Å, and one Y atom has moved 0.8 Å towards it.", "HSE06 often makes so wide a gap too narrow, by a few tenths of an eV or, in the widest, by over 2 eV, so levels may lie further from one edge or both than is given, and one just inside the true gap may be missed.", "The remaining notes are on the crystal's structure and ground state.", "The crystal lies 7 meV per atom above another structure of this formula, one built by analogy with a form of Tm₂C₃N₆, in space group C2/m."], "on_the_method": {"known_error": "This sort of defect wasn't checked systematically, but donors' levels deeper than 0.1 eV were 0.3 eV from measured ones on average, and anion vacancies' 0.5 eV."}}, "run_times": {"this_property": ["Our DFT code, r²SCAN single point (22 atoms, 36 k-points): 7 s on 4 vCPUs (AMD EPYC).", "Our DFT code, HSE06 single point with band energies (22 atoms, 25 k-points, bands at 4 k-points): 77 s on 16 vCPUs (AMD EPYC).", "Our DFT code, r²SCAN single point with band energies (22 atoms, 64 k-points, bands at 4 k-points): 10 s on 4 vCPUs (AMD EPYC).", "Our DFT code, r²SCAN DFPT Γ-point phonons, permittivity and Born charges with their ground state (22 atoms, 36 k-points, further k-points of its own for the field's response): 47 s on 16 vCPUs (Intel Xeon).", "pydefect, finite-size charge corrections, 26 runs: 2 to 4 s each on 4 vCPUs, summing to 66 s.", "Its runs, timed or not, include those on the perfect crystal, and the semilocal search for the defect's structures."]}}